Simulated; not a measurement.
{"formula": "Sc2CoGa2", "space_group": "C2/m", "property": "altermagnetism and spin splitting", "method": {"name": "r²SCAN", "program": "dft", "known_error": "Its classing of a given order agreed with a second analysis for all 137 antiferromagnets in our tests, so it is as sure as the calculated order and structure."}, "notes": ["In the calculated order, spins are opposed in half of the Co–Co pairs at 3.70 Å and in all at 3.72 Å. The real crystal's pattern can be another.", "The remaining notes are on the crystal's structure and ground state.", "r²SCAN puts the magnetic metals Cr, Fe and Co too low in energy beside many of their compounds, so one that has been made can seem unstable, most of all where that element is among its competing phases."], "caution": "The crystal's structure or ground state is in some doubt; see the notes after the results.", "values": {"is_altermagnet": false, "largest_spin_moment_within_a_sphere_μB": 0.83}, "structure": {"cell": {"a": 10.191, "b": 3.717, "c": 10.134, "beta": 115.07}, "sites": [["Sc", "4i", 0.0063, 0, 0.3303], ["Sc", "4i", 0.193, 0, 0.1259], ["Co", "4i", 0.2933, 0, 0.6714], ["Ga", "4i", 0.3478, 0, 0.4453], ["Ga", "4i", 0.4701, 0, 0.1105]], "relaxed_in": "r²SCAN", "starting_structure": "a calculated one from the Alexandria database"}, "ground_state": {"method": "r²SCAN", "program": "dft", "energy_above_hull_meV_per_atom": 56, "magnetic_order": "antiferromagnetic"}, "notes_on_the_results": {"notes": ["It isn't an altermagnet, since a translation takes one spin's atoms to the other's, which makes the two spins' bands the same at every k-point. None of the orders that were searched is one.", "The remaining notes are on the crystal's structure and ground state.", "DFT often gives a metal weak moments that the real one lacks, so this one's may not be real."]}}